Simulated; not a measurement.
{"material": "MoB on SiGe(110)", "family": "metallic compounds on silicon and germanium", "design": {"semiconductor": "SiGe", "face": "(110)", "contact": "MoB"}, "name": "MoB on SiGe(110)", "semiconductor": "SiGe", "semiconductor_face": "(110)", "contact": "MoB", "contact_structure": "relaxed from COD 9008953", "contact_space_group": "I4_1/amd", "spin": "none, so any magnetic order is left out", "terminating_element": null, "segregated_element": null, "method": "Periodic cells of alternating semiconductor and contact, each with two interfaces and its own orientation of the contact, which takes the strain. The learned potential PET-MAD chose each cell's endings and arrangement. Our DFT code then relaxed all but the semiconductor's middle in r²SCAN (PAW, 480 eV). A barrier joins r²SCAN's Fermi level to the bulk's HSE06 band edges through the electrostatic potential in that middle, with spin–orbit coupling in the valence edge. It and the interface energy are means of the cell's two interfaces. The interface energy is against the bulk semiconductor and the strained contact, whose strain energy is the learned potential's, at the chemical potentials given, which are in the middle of any range that is left free, and against the pure element for any added atoms. That with no reservoir has each cell at the potentials that favour it least, of those that the two crystals allow. A relaxation has settled once its forces are under 0.12 eV/Å and the next step promises under 0.03 eV, or once they are under 0.35 eV/Å and two steps have gained under 0.03 eV.", "check_against_measurements": {"summary": "This method failed its comparison with measurements on such contacts. Against published barriers of 12 compound contacts on Si and Ge, half of them sputtered nitrides and most with one reading, it was 0.30 eV off (root mean square). The difference between two contacts was 0.36 eV off, which is worse than the 0.26 eV of predicting none, and had the right sign in only 7 of 18 pairs that differ by 0.2 eV or more. Three of the nitrides, including the worst miss, had an amorphous layer at the interface, which the calculation lacks, but it fails without them too. SiGe and interface energies are unchecked. So these values are this method's, and aren't known to be a real contact's.", "properties": {}}, "notes": ["every interface is clean and at 0 K; the search lets the outer 3 to 4 Å of each crystal mix, which for a reactive metal can take up most or all of the contact, as that may be only 11 Å thick", "the search is short and can miss the lowest arrangement, and the barriers have no image lowering or band bending", "the k-mesh is shifted to leave out the zone's centre, so states at a band's very edge aren't sampled; a negative barrier means that the Fermi level lies in the band, and its size is rough", "VASP supplied the band edges' small steps from the k-mesh to the true extrema, and the spin–orbit shift", "SiGe is an ordered crystal, which stands for the alloy with equal parts"], "electron_barrier_eV": 0.48, "hole_barrier_eV": 0.55, "hse06_band_gap_eV": 1.03, "interface_energy_J_per_m2": 1.49, "interface_energy_with_no_reservoir_J_per_m2": 1.49, "values_are": "means over the cells", "cells_without_a_result": 0, "barrier_standard_error_eV": 0.08, "barrier_standard_error_is": "from the 0.14 eV by which such a contact's cells usually scatter", "chemical_potentials_against_the_elements_eV": {"Si": 0.01, "Ge": 0.01, "Mo": -0.53, "B": -0.53}, "cells": [{"contact_face": "(001)", "contact_strains_percent": [2.7, -3.1], "area_angstrom2": 87.0, "formula": "B90Ge52Mo90Si54", "electron_barrier_eV": 0.42, "hole_barrier_eV": 0.62, "interface_energy_J_per_m2": 1.43, "k_mesh": [4, 4, 1], "largest_force_eV_per_angstrom": 0.111, "relaxation_settled": true, "thickest_mixed_layer_angstrom": 0.0, "contact_atoms": 180, "contact_atoms_over_3.6_angstrom_from_the_semiconductors": 128, "structure_from_the_learned_potential": {"lattice_angstrom": [[7.841, 5.545, 0.0], [-7.841, 5.545, 0.0], [-0.888, -1.259, 46.737]], "species": ["Mo", "Mo", "Mo", "Mo", "Mo", "Mo", "Mo", "Mo", "Mo", "B", "B", "B", "B", "B", "B", "B", "B", "B", "B", "B", "B", "B", "B", "B", "B", "B", "B", "Mo", "Mo", "Mo", "Mo", "Mo", "Mo", "Mo", "Mo", "Mo", "Si", "Si", "Si", "Si", "Si", "Ge", "Ge", "Ge", "Ge", "Si", "Ge", "Ge", "Ge", "Ge", "Si", "Si", "Si", "Si", "Ge", "Si", "Si", "Ge", "Si", "Ge", "Ge", "Si", "Si", "Si", "Si", "Ge", "Ge", "Ge", "Ge", "Si", "Si", "Si", "Si", "Ge", "Ge", "Ge", "Ge", "Si", "Si", "Si", "Si", "Ge", "Ge", "Ge", "Ge", "Si", "Si", "Si", "Si", "Ge", "Ge", "Ge", "Ge", "Si", "Si", "Si", "Si", "Ge", "Ge", "Ge", "Ge", "Si", "Si", "Si", "Si", "Ge", "Ge", "Ge", "Ge", "Si", "Si", "Si", "Si", "Ge", "Ge", "Ge", "Ge", "Ge", "Ge", "Si", "Ge", "Si", "Si", "Ge", "Si", "Si", "Si", "Si", "Ge", "Ge", "Ge", "Ge", "Si", "Ge", "Ge", "Ge", "Ge", "Si", "Si", "Si", "Si", "Si", "Mo", "Mo", "Mo", "Mo", "Mo", "Mo", "Mo", "Mo", "Mo", "B", "B", "B", "B", "B", "B", "B", "B", "B", "B", "B", "B", "B", "B", "B", "B", "B", "B", "Mo", "Mo", "Mo", "Mo", "Mo", "Mo", "Mo", "Mo", "Mo", "Mo", "Mo", "Mo", "Mo", "Mo", "Mo", "Mo", "Mo", "Mo", "B", "B", "B", "B", "B", "B", "B", "B", "B", "B", "B", "B", "B", "B", "B", "B", "B", "B", "Mo", "Mo", "Mo", "Mo", "Mo", "Mo", "Mo", "Mo", "Mo", "Mo", "Mo", "Mo", "Mo", "Mo", "Mo", "Mo", "Mo", "Mo", "B", "B", "B", "B", "B", "B", "B", "B", "B", "B", "B", "B", "B", "B", "B", "B", "B", "B", "Mo", "Mo", "Mo", "Mo", "Mo", "Mo", "Mo", "Mo", "Mo", "Mo", "Mo", "Mo", "Mo", "Mo", "Mo", "Mo", "Mo", "Mo", "B", "B", "B", "B", "B", "B", "B", "B", "B", "B", "B", "B", "B", "B", "B", "B", "B", "B", "Mo", "Mo", "Mo", "Mo", "Mo", "Mo", "Mo", "Mo", "Mo"], "cartesian_positions_angstrom": [[-0.563, 1.238, -16.097], [-1.425, 5.547, -16.097], [-5.783, 4.93, -16.098], [0.326, 8.015, -16.096], [-4.044, 7.398, -16.097], [5.532, 4.311, -16.094], [2.927, 6.163, -16.093], [-3.162, 3.089, -16.09], [1.183, 3.69, -16.087], [0.759, 5.845, -15.389], [5.094, 6.477, -15.387], [2.507, 8.322, -15.388], [1.614, 1.538, -15.386], [-3.6, 5.241, -15.384], [-0.99, 3.392, -15.375], [3.351, 4.002, -15.376], [-1.857, 7.712, -15.379], [-0.126, 10.157, -15.378], [1.638, 7.081, -14.428], [4.214, 5.247, -14.427], [-2.728, 6.48, -14.424], [-0.118, 4.62, -14.418], [-1.869, 2.164, -14.415], [-7.103, 5.846, -14.421], [-4.464, 4.014, -14.415], [2.479, 2.764, -14.403], [-0.991, 8.934, -14.381], [6.377, 5.558, -13.666], [-0.521, 6.774, -13.665], [-4.922, 6.168, -13.637], [1.222, 9.244, -13.632], [-3.205, 8.621, -13.63], [3.806, 7.417, -13.615], [2.045, 4.913, -13.611], [-2.284, 4.337, -13.599], [0.303, 2.442, -13.594], [1.65, 7.133, -12.209], [-2.659, 6.566, -12.216], [-7.184, 5.75, -12.198], [-1.884, 2.164, -12.163], [2.432, 2.625, -12.085], [4.202, 5.152, -12.052], [-0.102, 4.578, -11.989], [-0.951, 8.929, -11.938], [-4.386, 4.146, -11.896], [0.168, 0.287, -9.862], [1.88, 6.837, -9.808], [-1.887, 1.541, -9.799], [-2.104, 6.659, -9.804], [2.142, 1.624, -9.75], [3.997, 5.677, -9.731], [-0.055, 5.416, -9.718], [-4.094, 5.362, -9.701], [-1.954, 8.308, -7.99], [0.01, 9.752, -8.006], [1.883, 8.272, -7.88], [-1.967, 2.801, -7.797], [3.993, 4.212, -7.832], [2.041, 2.862, -7.76], [0.008, 4.118, -7.748], [-3.999, 4.066, -7.746], [-3.919, 5.553, -5.871], [0.006, -0.033, -5.936], [-0.02, 5.564, -5.855], [3.936, 5.57, -5.864], [1.94, 6.925, -5.886], [-1.96, 6.973, -5.939], [5.904, 6.92, -5.87], [-5.875, 6.923, -5.875], [-1.96, 8.317, -3.921], [1.96, 2.772, -3.921], [1.96, 8.317, -3.921], [-1.96, 2.772, -3.921], [-3.921, 4.158, -3.921], [0.0, 9.703, -3.921], [0.0, 4.158, -3.921], [3.921, 4.158, -3.921], [0.0, 0.0, -1.96], [3.921, 5.545, -1.96], [-3.921, 5.545, -1.96], [0.0, 5.545, -1.96], [-1.96, 6.931, -1.96], [-5.881, 6.931, -1.96], [1.96, 6.931, -1.96], [5.881, 6.931, -1.96], [1.96, 2.772, 0.0], [-1.96, 2.772, 0.0], [-1.96, 8.317, 0.0], [1.96, 8.317, 0.0], [0.0, 9.703, 0.0], [3.921, 4.158, 0.0], [-3.921, 4.158, 0.0], [0.0, 4.158, 0.0], [3.921, 5.545, 1.96], [0.0, 5.545, 1.96], [-7.841, 5.545, 1.96], [-3.921, 5.545, 1.96], [-5.881, 6.931, 1.96], [5.881, 6.931, 1.96], [-1.96, 6.931, 1.96], [1.96, 6.931, 1.96], [-1.96, 2.772, 3.921], [1.96, 8.317, 3.921], [1.96, 2.772, 3.921], [-1.96, 8.317, 3.921], [3.921, 4.158, 3.921], [0.0, 4.158, 3.921], [0.0, 9.703, 3.921], [-3.921, 4.158, 3.921], [-0.027, 5.561, 5.855], [-3.925, 5.55, 5.872], [3.931, 5.566, 5.865], [-0.001, -0.038, 5.937], [5.897, 6.917, 5.869], [1.934, 6.92, 5.885], [-5.882, 6.917, 5.873], [-1.966, 6.97, 5.939], [-4.013, 4.057, 7.746], [-0.004, 4.106, 7.744], [2.029, 2.852, 7.758], [3.981, 4.2, 7.828], [-1.98, 2.792, 7.798], [1.871, 8.261, 7.881], [0.001, 9.743, 8.006], [-1.964, 8.3, 7.992], [-4.111, 5.35, 9.703], [-0.067, 5.4, 9.716], [3.982, 5.66, 9.729], [2.129, 1.613, 9.75], [-2.116, 6.639, 9.801], [-1.903, 1.528, 9.8], [1.868, 6.822, 9.808], [0.153, 0.279, 9.862], [-4.404, 4.123, 11.891], [-0.972, 8.914, 11.933], [-0.124, 4.554, 11.985], [4.18, 5.128, 12.05], [2.412, 2.611, 12.084], [-1.902, 2.146, 12.164], [-7.211, 5.727, 12.195], [-2.68, 6.548, 12.215], [1.631, 7.113, 12.209], [0.283, 2.425, 13.593], [-2.307, 4.32, 13.598], [2.023, 4.896, 13.611], [3.786, 7.397, 13.614], [-3.225, 8.604, 13.63], [1.2, 9.227, 13.632], [-4.942, 6.151, 13.635], [-0.542, 6.755, 13.664], [6.356, 5.54, 13.666], [-1.012, 8.915, 14.383], [2.458, 2.745, 14.401], [-4.485, 3.995, 14.412], [-0.139, 4.601, 14.415], [-7.125, 5.829, 14.419], [-1.889, 2.145, 14.414], [-2.75, 6.46, 14.423], [4.193, 5.228, 14.425], [1.618, 7.062, 14.426], [3.329, 3.984, 15.377], [-0.148, 10.139, 15.378], [-1.012, 3.372, 15.375], [-1.879, 7.692, 15.38], [-3.622, 5.222, 15.384], [1.591, 1.519, 15.385], [2.485, 8.303, 15.388], [5.072, 6.458, 15.388], [0.737, 5.827, 15.389], [1.16, 3.67, 16.088], [-3.184, 3.069, 16.09], [2.904, 6.144, 16.094], [-4.067, 7.379, 16.097], [5.51, 4.291, 16.095], [-5.806, 4.91, 16.098], [0.303, 7.996, 16.097], [-1.448, 5.528, 16.097], [-0.585, 1.219, 16.098], [-1.013, 3.371, 17.91], [0.729, 5.834, 17.909], [2.475, 8.3, 17.909], [1.599, 1.522, 17.908], [3.34, 3.986, 17.908], [5.084, 6.452, 17.909], [-3.627, 5.22, 17.909], [-1.884, 7.683, 17.905], [-0.145, 10.148, 17.906], [1.163, 3.676, 18.607], [2.906, 6.141, 18.606], [-3.191, 3.062, 18.606], [-4.063, 7.374, 18.607], [5.518, 4.292, 18.607], [-0.579, 1.212, 18.607], [-1.45, 5.526, 18.608], [0.294, 7.99, 18.606], [-5.807, 4.909, 18.607], [-0.141, 4.6, 19.649], [1.602, 7.064, 19.648], [-4.496, 3.984, 19.649], [2.472, 2.751, 19.648], [4.215, 5.215, 19.648], [-1.883, 2.136, 19.649], [-2.754, 6.449, 19.648], [-1.012, 8.912, 19.646], [-7.112, 5.831, 19.648], [0.296, 2.444, 20.35], [2.038, 4.908, 20.35], [3.781, 7.373, 20.35], [-4.932, 6.141, 20.35], [-3.189, 8.604, 20.349], [6.394, 5.524, 20.349], [-2.318, 4.293, 20.35], [-0.575, 6.757, 20.349], [1.167, 9.221, 20.349], [-0.14, 4.599, 22.152], [1.602, 7.064, 22.152], [-4.496, 3.983, 22.152], [2.474, 2.751, 22.152], [4.216, 5.215, 22.152], [-1.883, 2.135, 22.152], [-2.754, 6.448, 22.152], [-1.011, 8.912, 22.152], [-7.11, 5.831, 22.152], [0.295, 2.441, 22.857], [2.037, 4.906, 22.857], [3.78, 7.37, 22.857], [-4.933, 6.138, 22.857], [-3.19, 8.602, 22.857], [6.393, 5.522, 22.857], [-2.319, 4.29, 22.857], [-0.576, 6.754, 22.857], [1.166, 9.218, 22.857], [1.166, 3.673, 23.881], [2.908, 6.138, 23.881], [-3.19, 3.057, 23.881], [-4.061, 7.37, 23.881], [5.522, 4.289, 23.881], [-0.577, 1.209, 23.881], [-1.448, 5.522, 23.881], [0.295, 7.986, 23.881], [-5.804, 4.905, 23.881], [-1.012, 3.367, 24.585], [0.731, 5.831, 24.585], [2.473, 8.295, 24.585], [1.602, 1.518, 24.585], [3.344, 3.983, 24.585], [5.087, 6.447, 24.585], [-3.626, 5.215, 24.585], [-1.883, 7.679, 24.585], [-0.141, 10.143, 24.585], [-0.576, 1.209, 26.387], [1.167, 3.674, 26.388], [2.91, 6.138, 26.388], [-5.803, 4.906, 26.388], [-4.06, 7.37, 26.389], [5.523, 4.29, 26.389], [-3.189, 3.058, 26.388], [-1.446, 5.523, 26.389], [0.296, 7.987, 26.389], [1.602, 1.516, 27.09], [3.344, 3.98, 27.09], [5.087, 6.445, 27.089], [-3.624, 5.214, 27.091], [-1.883, 7.677, 27.092], [-0.141, 10.14, 27.091], [-1.011, 3.365, 27.089], [0.732, 5.829, 27.09], [2.474, 8.294, 27.089], [0.296, 2.439, 28.131], [2.04, 4.904, 28.132], [3.784, 7.369, 28.131], [-4.93, 6.136, 28.131], [-3.189, 8.6, 28.131], [6.395, 5.52, 28.131], [-2.316, 4.289, 28.13], [-0.572, 6.753, 28.132], [1.168, 9.216, 28.131], [-7.108, 5.828, 28.83], [2.474, 2.748, 28.829], [4.218, 5.213, 28.829], [-4.493, 3.982, 28.829], [-2.749, 6.445, 28.833], [-1.011, 8.909, 28.832], [-1.879, 2.133, 28.828], [-0.136, 4.596, 28.828], [1.609, 7.061, 28.829]]}, "structure_relaxed_in_r2scan": {"lattice_angstrom": [[7.841, 5.545, 0.0], [-7.841, 5.545, 0.0], [-0.885, -1.246, 46.665]], "species": ["Mo", "Mo", "Mo", "Mo", "Mo", "Mo", "Mo", "Mo", "Mo", "B", "B", "B", "B", "B", "B", "B", "B", "B", "B", "B", "B", "B", "B", "B", "B", "B", "B", "Mo", "Mo", "Mo", "Mo", "Mo", "Mo", "Mo", "Mo", "Mo", "Si", "Si", "Si", "Si", "Si", "Ge", "Ge", "Ge", "Ge", "Si", "Ge", "Ge", "Ge", "Ge", "Si", "Si", "Si", "Si", "Ge", "Si", "Si", "Ge", "Si", "Ge", "Ge", "Si", "Si", "Si", "Si", "Ge", "Ge", "Ge", "Ge", "Si", "Si", "Si", "Si", "Ge", "Ge", "Ge", "Ge", "Si", "Si", "Si", "Si", "Ge", "Ge", "Ge", "Ge", "Si", "Si", "Si", "Si", "Ge", "Ge", "Ge", "Ge", "Si", "Si", "Si", "Si", "Ge", "Ge", "Ge", "Ge", "Si", "Si", "Si", "Si", "Ge", "Ge", "Ge", "Ge", "Si", "Si", "Si", "Si", "Ge", "Ge", "Ge", "Ge", "Ge", "Ge", "Si", "Ge", "Si", "Si", "Ge", "Si", "Si", "Si", "Si", "Ge", "Ge", "Ge", "Ge", "Si", "Ge", "Ge", "Ge", "Ge", "Si", "Si", "Si", "Si", "Si", "Mo", "Mo", "Mo", "Mo", "Mo", "Mo", "Mo", "Mo", "Mo", "B", "B", "B", "B", "B", "B", "B", "B", "B", "B", "B", "B", "B", "B", "B", "B", "B", "B", "Mo", "Mo", "Mo", "Mo", "Mo", "Mo", "Mo", "Mo", "Mo", "Mo", "Mo", "Mo", "Mo", "Mo", "Mo", "Mo", "Mo", "Mo", "B", "B", "B", "B", "B", "B", "B", "B", "B", "B", "B", "B", "B", "B", "B", "B", "B", "B", "Mo", "Mo", "Mo", "Mo", "Mo", "Mo", "Mo", "Mo", "Mo", "Mo", "Mo", "Mo", "Mo", "Mo", "Mo", "Mo", "Mo", "Mo", "B", "B", "B", "B", "B", "B", "B", "B", "B", "B", "B", "B", "B", "B", "B", "B", "B", "B", "Mo", "Mo", "Mo", "Mo", "Mo", "Mo", "Mo", "Mo", "Mo", "Mo", "Mo", "Mo", "Mo", "Mo", "Mo", "Mo", "Mo", "Mo", "B", "B", "B", "B", "B", "B", "B", "B", "B", "B", "B", "B", "B", "B", "B", "B", "B", "B", "Mo", "Mo", "Mo", "Mo", "Mo", "Mo", "Mo", "Mo", "Mo"], "cartesian_positions_angstrom": [[-0.564, 1.236, -16.062], [-1.436, 5.53, -16.065], [-5.787, 4.921, -16.065], [0.317, 7.999, -16.067], [-4.053, 7.388, -16.062], [5.528, 4.309, -16.06], [2.918, 6.154, -16.07], [-3.171, 3.074, -16.06], [1.177, 3.685, -16.055], [0.754, 5.832, -15.359], [5.086, 6.473, -15.352], [2.5, 8.31, -15.359], [1.614, 1.53, -15.348], [-3.611, 5.228, -15.35], [-0.999, 3.383, -15.346], [3.344, 3.998, -15.35], [-1.863, 7.701, -15.356], [-0.132, 10.152, -15.355], [1.629, 7.071, -14.39], [4.205, 5.246, -14.392], [-2.74, 6.468, -14.388], [-0.128, 4.616, -14.381], [-1.869, 2.147, -14.368], [-7.108, 5.846, -14.384], [-4.474, 3.997, -14.374], [2.485, 2.752, -14.357], [-0.989, 8.92, -14.363], [6.382, 5.544, -13.624], [-0.532, 6.767, -13.625], [-4.92, 6.154, -13.582], [1.208, 9.232, -13.607], [-3.196, 8.612, -13.604], [3.789, 7.406, -13.571], [2.048, 4.908, -13.573], [-2.294, 4.318, -13.564], [0.303, 2.436, -13.556], [1.595, 7.167, -12.148], [-2.654, 6.569, -12.158], [-7.205, 5.708, -12.144], [-1.869, 2.189, -12.114], [2.443, 2.662, -12.043], [4.23, 5.065, -11.993], [-0.117, 4.537, -11.952], [-0.956, 8.921, -11.791], [-4.415, 4.108, -11.84], [0.162, 0.286, -9.831], [1.881, 6.828, -9.779], [-1.896, 1.532, -9.778], [-2.092, 6.666, -9.772], [2.146, 1.644, -9.753], [3.988, 5.669, -9.707], [-0.056, 5.408, -9.702], [-4.091, 5.376, -9.686], [-1.954, 8.31, -7.965], [0.021, 9.751, -7.984], [1.89, 8.273, -7.851], [-1.972, 2.808, -7.782], [3.988, 4.2, -7.815], [2.037, 2.857, -7.745], [0.008, 4.106, -7.742], [-4.0, 4.069, -7.74], [-3.918, 5.554, -5.867], [-0.001, -0.023, -5.927], [-0.014, 5.558, -5.854], [3.94, 5.571, -5.861], [1.94, 6.915, -5.876], [-1.953, 6.964, -5.928], [5.896, 6.924, -5.866], [-5.877, 6.918, -5.869], [-1.96, 8.317, -3.921], [1.96, 2.772, -3.921], [1.96, 8.317, -3.921], [-1.96, 2.772, -3.921], [-3.921, 4.158, -3.921], [0.0, 9.703, -3.921], [0.0, 4.158, -3.921], [3.921, 4.158, -3.921], [0.0, 0.0, -1.96], [3.921, 5.545, -1.96], [-3.921, 5.545, -1.96], [0.0, 5.545, -1.96], [-1.96, 6.931, -1.96], [-5.881, 6.931, -1.96], [1.96, 6.931, -1.96], [5.881, 6.931, -1.96], [1.96, 2.772, 0.0], [-1.96, 2.772, 0.0], [-1.96, 8.317, 0.0], [1.96, 8.317, 0.0], [0.0, 9.703, 0.0], [3.921, 4.158, 0.0], [-3.921, 4.158, 0.0], [0.0, 4.158, 0.0], [3.921, 5.545, 1.96], [0.0, 5.545, 1.96], [-7.841, 5.545, 1.96], [-3.921, 5.545, 1.96], [-5.881, 6.931, 1.96], [5.881, 6.931, 1.96], [-1.96, 6.931, 1.96], [1.96, 6.931, 1.96], [-1.96, 2.772, 3.921], [1.96, 8.317, 3.921], [1.96, 2.772, 3.921], [-1.96, 8.317, 3.921], [3.921, 4.158, 3.921], [0.0, 4.158, 3.921], [0.0, 9.703, 3.921], [-3.921, 4.158, 3.921], [-0.018, 5.555, 5.858], [-3.922, 5.551, 5.872], [3.936, 5.569, 5.865], [-0.004, -0.025, 5.931], [5.892, 6.924, 5.87], [1.936, 6.915, 5.88], [-5.88, 6.918, 5.873], [-1.958, 6.963, 5.931], [-4.003, 4.068, 7.751], [0.0, 4.104, 7.751], [2.029, 2.851, 7.756], [3.98, 4.198, 7.822], [-1.978, 2.802, 7.792], [1.887, 8.27, 7.861], [0.016, 9.748, 7.99], [-1.96, 8.308, 7.969], [-4.093, 5.377, 9.7], [-0.064, 5.403, 9.715], [3.978, 5.661, 9.72], [2.136, 1.637, 9.767], [-2.094, 6.673, 9.788], [-1.906, 1.525, 9.791], [1.872, 6.824, 9.792], [0.151, 0.276, 9.846], [-4.42, 4.101, 11.853], [-0.97, 8.899, 11.797], [-0.128, 4.529, 11.968], [4.217, 5.053, 12.008], [2.432, 2.648, 12.062], [-1.881, 2.176, 12.132], [-7.219, 5.693, 12.162], [-2.67, 6.556, 12.178], [1.579, 7.158, 12.164], [0.29, 2.424, 13.575], [-2.306, 4.304, 13.584], [2.035, 4.896, 13.593], [3.775, 7.392, 13.591], [-3.209, 8.599, 13.624], [1.194, 9.218, 13.629], [-4.932, 6.141, 13.602], [-0.546, 6.754, 13.646], [6.37, 5.53, 13.645], [-1.003, 8.907, 14.39], [2.472, 2.74, 14.378], [-4.488, 3.984, 14.395], [-0.142, 4.603, 14.402], [-7.121, 5.833, 14.405], [-1.883, 2.134, 14.388], [-2.754, 6.455, 14.41], [4.191, 5.234, 14.412], [1.616, 7.058, 14.41], [3.33, 3.986, 15.371], [-0.146, 10.138, 15.377], [-1.012, 3.37, 15.367], [-1.877, 7.688, 15.38], [-3.624, 5.215, 15.37], [1.6, 1.517, 15.369], [2.487, 8.298, 15.381], [5.072, 6.46, 15.372], [0.741, 5.819, 15.38], [1.163, 3.672, 16.077], [-3.185, 3.06, 16.081], [2.905, 6.141, 16.092], [-4.066, 7.374, 16.084], [5.513, 4.297, 16.083], [-5.8, 4.908, 16.088], [0.304, 7.984, 16.089], [-1.45, 5.516, 16.088], [-0.578, 1.222, 16.083], [-1.012, 3.367, 17.878], [0.727, 5.833, 17.884], [2.474, 8.296, 17.884], [1.601, 1.519, 17.878], [3.341, 3.985, 17.882], [5.087, 6.448, 17.881], [-3.627, 5.216, 17.879], [-1.885, 7.679, 17.882], [-0.139, 10.144, 17.882], [1.165, 3.675, 18.589], [2.909, 6.14, 18.59], [-3.191, 3.061, 18.591], [-4.062, 7.373, 18.59], [5.523, 4.291, 18.59], [-0.574, 1.212, 18.589], [-1.449, 5.523, 18.591], [0.292, 7.99, 18.593], [-5.805, 4.908, 18.591], [-0.142, 4.599, 19.627], [1.602, 7.064, 19.628], [-4.496, 3.984, 19.63], [2.471, 2.752, 19.626], [4.213, 5.216, 19.625], [-1.883, 2.136, 19.626], [-2.756, 6.447, 19.627], [-1.013, 8.913, 19.627], [-7.113, 5.833, 19.627], [0.295, 2.444, 20.334], [2.035, 4.908, 20.335], [3.781, 7.372, 20.336], [-4.936, 6.141, 20.333], [-3.191, 8.605, 20.335], [6.39, 5.525, 20.333], [-2.319, 4.29, 20.334], [-0.577, 6.756, 20.336], [1.166, 9.22, 20.336], [-0.141, 4.6, 22.127], [1.603, 7.063, 22.127], [-4.497, 3.984, 22.126], [2.472, 2.752, 22.126], [4.212, 5.216, 22.128], [-1.884, 2.136, 22.126], [-2.755, 6.449, 22.128], [-1.013, 8.912, 22.127], [-7.113, 5.831, 22.128], [0.294, 2.443, 22.828], [2.036, 4.907, 22.828], [3.779, 7.373, 22.829], [-4.934, 6.14, 22.829], [-3.192, 8.604, 22.828], [6.392, 5.523, 22.827], [-2.32, 4.293, 22.828], [-0.577, 6.757, 22.828], [1.166, 9.22, 22.828], [1.165, 3.675, 23.863], [2.907, 6.14, 23.863], [-3.191, 3.06, 23.863], [-4.064, 7.373, 23.863], [5.521, 4.291, 23.863], [-0.578, 1.211, 23.863], [-1.448, 5.525, 23.863], [0.294, 7.988, 23.863], [-5.805, 4.907, 23.862], [-1.013, 3.368, 24.565], [0.731, 5.831, 24.563], [2.473, 8.296, 24.566], [1.6, 1.518, 24.564], [3.341, 3.986, 24.564], [5.085, 6.447, 24.564], [-3.626, 5.217, 24.563], [-1.884, 7.68, 24.564], [-0.143, 10.144, 24.563], [-0.576, 1.212, 26.356], [1.163, 3.676, 26.355], [2.909, 6.14, 26.355], [-5.806, 4.908, 26.356], [-4.063, 7.372, 26.356], [5.519, 4.292, 26.357], [-3.19, 3.058, 26.356], [-1.449, 5.523, 26.354], [0.296, 7.988, 26.354], [1.599, 1.52, 27.064], [3.342, 3.983, 27.064], [5.086, 6.449, 27.064], [-3.626, 5.215, 27.063], [-1.884, 7.68, 27.064], [-0.142, 10.145, 27.062], [-1.013, 3.366, 27.064], [0.73, 5.831, 27.063], [2.474, 8.296, 27.061], [0.294, 2.443, 28.101], [2.037, 4.907, 28.1], [3.779, 7.373, 28.099], [-4.934, 6.141, 28.1], [-3.189, 8.602, 28.1], [6.396, 5.524, 28.1], [-2.321, 4.291, 28.099], [-0.58, 6.757, 28.097], [1.165, 9.22, 28.099], [-7.111, 5.831, 28.811], [2.47, 2.752, 28.808], [4.216, 5.215, 28.808], [-4.498, 3.983, 28.81], [-2.757, 6.446, 28.807], [-1.011, 8.911, 28.807], [-1.884, 2.135, 28.811], [-0.145, 4.601, 28.806], [1.602, 7.064, 28.805]]}}, {"contact_face": "(001)", "contact_strains_percent": [4.7, -2.8], "area_angstrom2": 108.7, "formula": "B110Ge65Mo110Si67", "electron_barrier_eV": 0.43, "hole_barrier_eV": 0.6, "interface_energy_J_per_m2": 1.54, "k_mesh": [4, 2, 1], "largest_force_eV_per_angstrom": 0.091, "relaxation_settled": true, "thickest_mixed_layer_angstrom": 0.0, "contact_atoms": 220, "contact_atoms_over_3.6_angstrom_from_the_semiconductors": 156, "structure_from_the_learned_potential": {"lattice_angstrom": [[-7.841, 5.545, 0.0], [-3.921, -11.089, 0.0], [3.739, 0.231, 46.578]], "species": ["Mo", "Mo", "Mo", "Mo", "Mo", "Mo", "Mo", "Mo", "Mo", "Mo", "Mo", "B", "B", "B", "B", "B", "B", "B", "B", "B", "B", "B", "B", "B", "B", "B", "B", "B", "B", "B", "B", "B", "B", "Mo", "Mo", "Mo", "Mo", "Mo", "Mo", "Mo", "Mo", "Mo", "Mo", "Mo", "Si", "Si", "Si", "Si", "Si", "Si", "Ge", "Ge", "Ge", "Ge", "Ge", "Si", "Ge", "Ge", "Ge", "Ge", "Ge", "Si", "Si", "Si", "Si", "Si", "Ge", "Si", "Si", "Ge", "Si", "Ge", "Si", "Ge", "Ge", "Si", "Si", "Si", "Si", "Si", "Ge", "Ge", "Ge", "Ge", "Ge", "Si", "Si", "Si", "Si", "Si", "Ge", "Ge", "Ge", "Ge", "Ge", "Si", "Si", "Si", "Si", "Si", "Ge", "Ge", "Ge", "Ge", "Ge", "Si", "Si", "Si", "Si", "Si", "Ge", "Ge", "Ge", "Ge", "Ge", "Si", "Si", "Si", "Si", "Si", "Ge", "Ge", "Ge", "Ge", "Ge", "Si", "Si", "Si", "Si", "Si", "Ge", "Ge", "Ge", "Ge", "Ge", "Si", "Si", "Si", "Si", "Si", "Ge", "Ge", "Ge", "Ge", "Ge", "Ge", "Ge", "Si", "Ge", "Si", "Ge", "Si", "Si", "Ge", "Si", "Si", "Si", "Si", "Si", "Ge", "Ge", "Ge", "Ge", "Ge", "Si", "Ge", "Ge", "Ge", "Ge", "Ge", "Si", "Si", "Si", "Si", "Si", "Si", "Mo", "Mo", "Mo", "Mo", "Mo", "Mo", "Mo", "Mo", "Mo", "Mo", "Mo", "B", "B", "B", "B", "B", "B", "B", "B", "B", "B", "B", "B", "B", "B", "B", "B", "B", "B", "B", "B", "B", "B", "Mo", "Mo", "Mo", "Mo", "Mo", "Mo", "Mo", "Mo", "Mo", "Mo", "Mo", "Mo", "Mo", "Mo", "Mo", "Mo", "Mo", "Mo", "Mo", "Mo", "Mo", "Mo", "B", "B", "B", "B", "B", "B", "B", "B", "B", "B", "B", "B", "B", "B", "B", "B", "B", "B", "B", "B", "B", "B", "Mo", "Mo", "Mo", "Mo", "Mo", "Mo", "Mo", "Mo", "Mo", "Mo", "Mo", "Mo", "Mo", "Mo", "Mo", "Mo", "Mo", "Mo", "Mo", "Mo", "Mo", "Mo", "B", "B", "B", "B", "B", "B", "B", "B", "B", "B", "B", "B", "B", "B", "B", "B", "B", "B", "B", "B", "B", "B", "Mo", "Mo", "Mo", "Mo", "Mo", "Mo", "Mo", "Mo", "Mo", "Mo", "Mo", "Mo", "Mo", "Mo", "Mo", "Mo", "Mo", "Mo", "Mo", "Mo", "Mo", "Mo", "B", "B", "B", "B", "B", "B", "B", "B", "B", "B", "B", "B", "B", "B", "B", "B", "B", "B", "B", "B", "B", "B", "Mo", "Mo", "Mo", "Mo", "Mo", "Mo", "Mo", "Mo", "Mo", "Mo", "Mo"], "cartesian_positions_angstrom": [[-7.357, -4.168, -16.08], [-6.668, 0.362, -16.078], [-3.078, -4.674, -16.078], [-2.387, -0.141, -16.078], [-4.877, -2.154, -16.073], [-4.172, 2.399, -16.073], [-8.457, 2.896, -16.071], [-9.866, -6.192, -16.074], [-3.801, -9.206, -16.074], [-5.576, -6.707, -16.07], [-9.138, -1.661, -16.066], [-4.535, 0.11, -15.372], [-5.21, -4.424, -15.372], [-6.322, 2.64, -15.367], [-9.496, -3.926, -15.368], [-0.251, -0.39, -15.362], [-5.95, -8.95, -15.358], [-2.743, -2.4, -15.35], [-3.43, -6.953, -15.354], [-7.721, -6.452, -15.354], [-8.795, 0.614, -15.347], [-7.01, -1.908, -15.345], [-5.437, 1.376, -14.426], [-4.308, -5.687, -14.427], [-1.142, 0.878, -14.414], [-8.601, -5.191, -14.412], [-3.638, -1.138, -14.408], [-1.852, -3.666, -14.403], [-6.109, -3.171, -14.404], [-7.896, -0.643, -14.404], [-7.216, 3.903, -14.401], [-10.377, -2.676, -14.388], [-6.838, -7.702, -14.353], [-3.311, 1.12, -13.664], [-6.434, -5.426, -13.663], [-7.57, 1.645, -13.627], [-10.746, -4.922, -13.631], [-3.976, -3.413, -13.613], [-2.175, -5.964, -13.614], [-4.658, -7.974, -13.612], [-5.097, 3.644, -13.611], [-5.769, -0.897, -13.604], [-8.24, -2.958, -13.59], [-1.51, -1.369, -13.586], [-5.451, 1.446, -12.218], [-5.118, -10.119, -12.218], [-8.534, -5.308, -12.202], [-1.85, -3.64, -12.182], [-6.091, -3.197, -12.155], [-10.339, -2.856, -12.084], [-4.298, -5.789, -12.072], [-7.895, -0.714, -12.026], [-3.655, -1.144, -11.986], [-6.862, -7.717, -11.957], [-7.274, 4.093, -11.888], [-8.028, -5.226, -9.866], [-5.735, 1.19, -9.807], [-1.94, -4.135, -9.795], [-6.009, -3.928, -9.799], [-1.786, 1.073, -9.806], [-10.001, -3.895, -9.749], [-4.044, -5.326, -9.734], [-7.831, -0.007, -9.726], [-3.796, -0.222, -9.728], [-7.63, 5.344, -9.707], [-5.883, -8.328, -8.014], [-7.851, -6.887, -8.027], [-5.778, 2.685, -7.904], [-1.898, -2.802, -7.817], [-4.011, -6.846, -7.861], [-5.92, -2.712, -7.781], [-7.879, -1.364, -7.774], [-9.895, -2.65, -7.766], [-7.727, 4.042, -7.754], [-3.871, -1.475, -7.741], [-3.874, 0.004, -5.864], [-7.854, -5.585, -5.948], [0.009, 0.001, -5.882], [-3.962, -5.521, -5.867], [-7.827, 0.031, -5.847], [-5.922, -4.16, -5.872], [-5.828, 1.374, -5.884], [-1.961, -4.179, -5.864], [-1.944, 1.43, -5.95], [-9.804, -4.155, -5.887], [-5.881, -8.317, -3.921], [-5.881, -2.772, -3.921], [-9.802, -2.772, -3.921], [-1.96, -2.772, -3.921], [-5.881, 2.772, -3.921], [-3.921, -1.386, -3.921], [-7.841, -6.931, -3.921], [-7.841, 4.158, -3.921], [-3.921, -6.931, -3.921], [-7.841, -1.386, -3.921], [-3.921, -5.545, -1.96], [-3.921, 0.0, -1.96], [-7.841, 0.0, -1.96], [-11.762, -5.545, -1.96], [-7.841, -5.545, -1.96], [-1.96, 1.386, -1.96], [-5.881, -4.158, -1.96], [-9.802, -4.158, -1.96], [-1.96, -4.158, -1.96], [-5.881, 1.386, -1.96], [-1.96, -2.772, 0.0], [-5.881, -8.317, 0.0], [-5.881, 2.772, 0.0], [-9.802, -2.772, 0.0], [-5.881, -2.772, 0.0], [-3.921, -6.931, 0.0], [-3.921, -1.386, 0.0], [-7.841, -1.386, 0.0], [-7.841, 4.158, 0.0], [-7.841, -6.931, 0.0], [-11.762, -5.545, 1.96], [-3.921, -5.545, 1.96], [-7.841, -5.545, 1.96], [-7.841, 0.0, 1.96], [-3.921, 0.0, 1.96], [-1.96, -4.158, 1.96], [-1.96, 1.386, 1.96], [-5.881, 1.386, 1.96], [-9.802, -4.158, 1.96], [-5.881, -4.158, 1.96], [-9.802, -2.772, 3.921], [-1.96, -2.772, 3.921], [-5.881, -2.772, 3.921], [-5.881, 2.772, 3.921], [-5.881, -8.317, 3.921], [-7.841, 4.158, 3.921], [-3.921, -6.931, 3.921], [-7.841, -6.931, 3.921], [-7.841, -1.386, 3.921], [-3.921, -1.386, 3.921], [-7.799, 0.0, 5.866], [-0.019, -0.044, 5.949], [-3.917, -0.002, 5.883], [-7.889, -5.523, 5.868], [-3.91, -5.516, 5.848], [-9.849, -4.163, 5.872], [-1.911, -4.173, 5.884], [-5.886, -4.182, 5.864], [-5.87, 1.427, 5.95], [-1.97, 1.386, 5.886], [-7.801, -1.484, 7.741], [-3.814, -1.511, 7.754], [-5.984, -8.201, 7.765], [-3.967, -6.916, 7.773], [-9.85, -2.719, 7.782], [-7.941, -6.854, 7.859], [-5.826, -2.809, 7.819], [-1.864, -2.867, 7.906], [-7.859, 4.195, 8.026], [-5.892, 2.753, 8.014], [-3.72, -0.21, 9.708], [-7.728, -0.235, 9.731], [-3.92, -5.564, 9.728], [-7.974, -5.337, 9.734], [-6.092, -9.451, 9.746], [-5.72, 1.059, 9.804], [-9.938, -3.94, 9.8], [-5.87, -4.147, 9.796], [-1.825, -4.368, 9.807], [-4.118, -10.779, 9.867], [-3.365, -1.474, 11.886], [-6.871, 3.356, 11.958], [-7.583, -1.17, 11.984], [-3.979, -6.284, 12.024], [-8.223, -5.81, 12.072], [-6.428, -8.413, 12.082], [-10.019, -3.212, 12.156], [-5.78, -3.655, 12.184], [-0.697, 0.215, 12.202], [-5.126, 0.949, 12.218], [-1.54, -4.118, 12.219], [-5.442, -1.382, 13.589], [-4.331, -8.512, 13.59], [-4.669, 3.104, 13.615], [-1.187, -1.913, 13.616], [-9.701, -0.909, 13.607], [-7.908, -3.425, 13.614], [-6.107, -5.975, 13.617], [-2.915, 0.608, 13.631], [-3.66, -3.914, 13.628], [-7.241, 1.106, 13.665], [-10.365, -5.438, 13.664], [-6.846, 3.372, 14.356], [-6.466, -8.236, 14.388], [-3.304, -1.657, 14.401], [-3.984, -6.202, 14.403], [-10.04, -3.186, 14.404], [-0.769, 0.339, 14.411], [-5.782, -3.681, 14.405], [-7.567, -1.153, 14.408], [-5.071, 0.863, 14.415], [-8.238, -5.702, 14.426], [-1.525, -4.183, 14.427], [-3.096, -7.468, 15.348], [-4.881, -4.945, 15.35], [-7.727, 4.622, 15.356], [-6.67, -2.415, 15.353], [-5.957, 2.123, 15.359], [-7.357, -6.968, 15.357], [-4.178, -0.405, 15.364], [-5.582, -9.485, 15.369], [-2.408, -2.92, 15.37], [-8.462, 0.095, 15.375], [-9.138, -4.439, 15.374], [-5.223, -7.223, 16.068], [-9.502, -6.724, 16.072], [-3.806, 1.866, 16.076], [-4.542, -2.666, 16.074], [-2.03, -0.664, 16.076], [-8.098, 2.381, 16.076], [-8.803, -2.172, 16.076], [-6.312, -0.157, 16.08], [-2.752, -5.199, 16.08], [-7.005, -4.691, 16.08], [-11.284, -4.185, 16.081], [-4.879, -4.944, 17.87], [-7.369, -6.962, 17.868], [-5.59, -9.481, 17.867], [-4.168, -0.405, 17.868], [-6.665, -2.422, 17.871], [-9.154, -4.441, 17.87], [-5.95, 2.114, 17.865], [-8.445, 0.098, 17.871], [-3.096, -7.465, 17.87], [-7.728, 4.633, 17.865], [-2.39, -2.926, 17.869], [-4.527, -2.676, 18.567], [-7.018, -4.695, 18.568], [-5.235, -7.216, 18.567], [-3.811, 1.859, 18.566], [-6.307, -0.156, 18.568], [-8.802, -2.174, 18.568], [-9.511, -6.712, 18.566], [-8.091, 2.365, 18.566], [-2.742, -5.197, 18.569], [-11.294, -4.191, 18.568], [-2.028, -0.661, 18.566], [-5.772, -3.685, 19.596], [-8.264, -5.704, 19.595], [-6.483, -8.223, 19.595], [-5.059, 0.852, 19.595], [-7.555, -1.164, 19.597], [-10.048, -3.183, 19.597], [-6.84, 3.371, 19.594], [-9.337, 1.357, 19.596], [-3.989, -6.206, 19.597], [-0.78, 0.346, 19.595], [-3.278, -1.668, 19.596], [-3.633, -3.936, 20.297], [-6.126, -5.954, 20.297], [-4.344, -8.474, 20.297], [-2.919, 0.6, 20.296], [-5.415, -1.416, 20.297], [-7.909, -3.433, 20.298], [-4.7, 3.12, 20.295], [-7.197, 1.106, 20.296], [-9.692, -0.912, 20.298], [-10.403, -5.45, 20.296], [-1.137, -1.919, 20.296], [-3.275, -1.669, 22.078], [-5.77, -3.686, 22.079], [-3.988, -6.206, 22.079], [-6.483, -8.222, 22.078], [-5.057, 0.851, 22.078], [-7.552, -1.165, 22.079], [-8.265, -5.702, 22.079], [-6.839, 3.371, 22.078], [-9.334, 1.355, 22.078], [-10.047, -3.182, 22.079], [-0.78, 0.347, 22.078], [-5.414, -1.419, 22.781], [-7.909, -3.436, 22.782], [-6.127, -5.956, 22.782], [-4.701, 3.117, 22.781], [-7.196, 1.101, 22.781], [-9.691, -0.915, 22.782], [-10.404, -5.452, 22.781], [-1.137, -1.923, 22.781], [-3.632, -3.94, 22.782], [-4.345, -8.476, 22.782], [-2.919, 0.597, 22.781], [-4.522, -2.68, 23.799], [-7.017, -4.696, 23.8], [-5.235, -7.217, 23.8], [-3.809, 1.857, 23.798], [-6.304, -0.16, 23.798], [-8.799, -2.176, 23.8], [-9.512, -6.712, 23.798], [-8.086, 2.36, 23.798], [-2.74, -5.2, 23.799], [-11.294, -4.192, 23.799], [-2.027, -0.664, 23.798], [-4.164, -0.411, 24.5], [-6.659, -2.428, 24.501], [-4.877, -4.948, 24.501], [-7.372, -6.964, 24.501], [-5.946, 2.109, 24.5], [-8.441, 0.092, 24.501], [-9.154, -4.444, 24.501], [-7.729, 4.629, 24.5], [-2.382, -2.932, 24.5], [-3.095, -7.468, 24.501], [-5.59, -9.484, 24.5], [-4.52, -2.68, 26.282], [-7.016, -4.696, 26.284], [-5.234, -7.215, 26.284], [-3.81, 1.858, 26.282], [-6.302, -0.16, 26.282], [-8.798, -2.176, 26.284], [-9.512, -6.711, 26.282], [-8.085, 2.361, 26.282], [-2.738, -5.201, 26.284], [-11.294, -4.19, 26.284], [-2.027, -0.663, 26.282], [-4.166, -0.414, 26.984], [-6.66, -2.43, 26.985], [-4.878, -4.951, 26.986], [-7.375, -6.965, 26.985], [-5.949, 2.107, 26.984], [-8.441, 0.089, 26.985], [-9.157, -4.445, 26.986], [-7.732, 4.628, 26.983], [-2.383, -2.935, 26.983], [-3.096, -7.47, 26.987], [-5.593, -9.485, 26.985], [-5.411, -1.422, 28.014], [-7.908, -3.436, 28.015], [-6.125, -5.957, 28.014], [-4.703, 3.118, 28.013], [-7.194, 1.098, 28.012], [-9.687, -0.918, 28.015], [-10.404, -5.451, 28.012], [-1.137, -1.924, 28.012], [-3.629, -3.942, 28.012], [-4.346, -8.475, 28.015], [-2.918, 0.597, 28.012], [-3.272, -1.672, 28.709], [-5.766, -3.689, 28.712], [-3.983, -6.208, 28.714], [-6.487, -8.223, 28.711], [-5.055, 0.848, 28.709], [-7.545, -1.169, 28.712], [-8.265, -5.702, 28.711], [-6.841, 3.37, 28.708], [-9.33, 1.351, 28.709], [-10.047, -3.183, 28.714], [-0.78, 0.347, 28.709]]}, "structure_relaxed_in_r2scan": {"lattice_angstrom": [[-7.841, 5.545, 0.0], [-3.921, -11.089, 0.0], [3.727, 0.267, 46.518]], "species": ["Mo", "Mo", "Mo", "Mo", "Mo", "Mo", "Mo", "Mo", "Mo", "Mo", "Mo", "B", "B", "B", "B", "B", "B", "B", "B", "B", "B", "B", "B", "B", "B", "B", "B", "B", "B", "B", "B", "B", "B", "Mo", "Mo", "Mo", "Mo", "Mo", "Mo", "Mo", "Mo", "Mo", "Mo", "Mo", "Si", "Si", "Si", "Si", "Si", "Si", "Ge", "Ge", "Ge", "Ge", "Ge", "Si", "Ge", "Ge", "Ge", "Ge", "Ge", "Si", "Si", "Si", "Si", "Si", "Ge", "Si", "Si", "Ge", "Si", "Ge", "Si", "Ge", "Ge", "Si", "Si", "Si", "Si", "Si", "Ge", "Ge", "Ge", "Ge", "Ge", "Si", "Si", "Si", "Si", "Si", "Ge", "Ge", "Ge", "Ge", "Ge", "Si", "Si", "Si", "Si", "Si", "Ge", "Ge", "Ge", "Ge", "Ge", "Si", "Si", "Si", "Si", "Si", "Ge", "Ge", "Ge", "Ge", "Ge", "Si", "Si", "Si", "Si", "Si", "Ge", "Ge", "Ge", "Ge", "Ge", "Si", "Si", "Si", "Si", "Si", "Ge", "Ge", "Ge", "Ge", "Ge", "Si", "Si", "Si", "Si", "Si", "Ge", "Ge", "Ge", "Ge", "Ge", "Ge", "Ge", "Si", "Ge", "Si", "Ge", "Si", "Si", "Ge", "Si", "Si", "Si", "Si", "Si", "Ge", "Ge", "Ge", "Ge", "Ge", "Si", "Ge", "Ge", "Ge", "Ge", "Ge", "Si", "Si", "Si", "Si", "Si", "Si", "Mo", "Mo", "Mo", "Mo", "Mo", "Mo", "Mo", "Mo", "Mo", "Mo", "Mo", "B", "B", "B", "B", "B", "B", "B", "B", "B", "B", "B", "B", "B", "B", "B", "B", "B", "B", "B", "B", "B", "B", "Mo", "Mo", "Mo", "Mo", "Mo", "Mo", "Mo", "Mo", "Mo", "Mo", "Mo", "Mo", "Mo", "Mo", "Mo", "Mo", "Mo", "Mo", "Mo", "Mo", "Mo", "Mo", "B", "B", "B", "B", "B", "B", "B", "B", "B", "B", "B", "B", "B", "B", "B", "B", "B", "B", "B", "B", "B", "B", "Mo", "Mo", "Mo", "Mo", "Mo", "Mo", "Mo", "Mo", "Mo", "Mo", "Mo", "Mo", "Mo", "Mo", "Mo", "Mo", "Mo", "Mo", "Mo", "Mo", "Mo", "Mo", "B", "B", "B", "B", "B", "B", "B", "B", "B", "B", "B", "B", "B", "B", "B", "B", "B", "B", "B", "B", "B", "B", "Mo", "Mo", "Mo", "Mo", "Mo", "Mo", "Mo", "Mo", "Mo", "Mo", "Mo", "Mo", "Mo", "Mo", "Mo", "Mo", "Mo", "Mo", "Mo", "Mo", "Mo", "Mo", "B", "B", "B", "B", "B", "B", "B", "B", "B", "B", "B", "B", "B", "B", "B", "B", "B", "B", "B", "B", "B", "B", "Mo", "Mo", "Mo", "Mo", "Mo", "Mo", "Mo", "Mo", "Mo", "Mo", "Mo"], "cartesian_positions_angstrom": [[-7.355, -4.193, -16.04], [-6.643, 0.305, -16.045], [-3.07, -4.711, -16.036], [-2.358, -0.197, -16.028], [-4.859, -2.199, -16.025], [-4.156, 2.351, -16.036], [-8.436, 2.848, -16.034], [-9.849, -6.234, -16.033], [-3.794, -9.246, -16.031], [-5.57, -6.749, -16.027], [-9.13, -1.696, -16.02], [-4.508, 0.065, -15.331], [-5.205, -4.464, -15.336], [-6.304, 2.589, -15.338], [-9.488, -3.963, -15.324], [-0.228, -0.438, -15.311], [-5.939, -8.993, -15.318], [-2.724, -2.446, -15.315], [-3.42, -6.988, -15.32], [-7.71, -6.492, -15.311], [-8.78, 0.571, -15.321], [-6.994, -1.949, -15.306], [-5.413, 1.33, -14.388], [-4.299, -5.721, -14.385], [-1.121, 0.833, -14.367], [-8.59, -5.222, -14.372], [-3.607, -1.18, -14.361], [-1.833, -3.708, -14.361], [-6.102, -3.217, -14.357], [-7.88, -0.682, -14.366], [-7.193, 3.84, -14.36], [-10.377, -2.713, -14.34], [-6.839, -7.747, -14.322], [-3.289, 1.096, -13.606], [-6.44, -5.466, -13.62], [-7.547, 1.564, -13.609], [-10.734, -4.957, -13.58], [-3.962, -3.462, -13.566], [-2.17, -5.979, -13.575], [-4.656, -8.014, -13.568], [-5.091, 3.605, -13.569], [-5.749, -0.935, -13.566], [-8.235, -2.994, -13.539], [-1.475, -1.432, -13.529], [-5.424, 1.444, -12.162], [-5.083, -10.155, -12.144], [-8.518, -5.385, -12.14], [-1.817, -3.635, -12.126], [-6.078, -3.207, -12.101], [-10.347, -2.859, -12.041], [-4.339, -5.9, -12.009], [-7.898, -0.812, -11.975], [-3.639, -1.214, -11.94], [-6.802, -7.857, -11.793], [-7.212, 4.109, -11.785], [-8.036, -5.218, -9.829], [-5.754, 1.18, -9.78], [-1.941, -4.155, -9.768], [-5.994, -3.949, -9.777], [-1.832, 1.116, -9.751], [-10.004, -3.85, -9.734], [-4.031, -5.352, -9.707], [-7.833, -0.024, -9.707], [-3.809, -0.226, -9.717], [-7.657, 5.422, -9.677], [-5.904, -8.316, -7.964], [-7.873, -6.877, -8.005], [-5.797, 2.699, -7.89], [-1.899, -2.791, -7.808], [-4.018, -6.859, -7.834], [-5.916, -2.715, -7.766], [-7.875, -1.373, -7.758], [-9.892, -2.636, -7.739], [-7.74, 4.058, -7.763], [-3.878, -1.481, -7.737], [-3.885, 0.001, -5.862], [-7.862, -5.57, -5.935], [0.003, 0.001, -5.88], [-3.964, -5.512, -5.861], [-7.827, 0.035, -5.845], [-5.926, -4.161, -5.864], [-5.835, 1.376, -5.883], [-1.961, -4.177, -5.863], [-1.958, 1.421, -5.93], [-9.815, -4.155, -5.88], [-5.881, -8.317, -3.921], [-5.881, -2.772, -3.921], [-9.802, -2.772, -3.921], [-1.96, -2.772, -3.921], [-5.881, 2.772, -3.921], [-3.921, -1.386, -3.921], [-7.841, -6.931, -3.921], [-7.841, 4.158, -3.921], [-3.921, -6.931, -3.921], [-7.841, -1.386, -3.921], [-3.921, -5.545, -1.96], [-3.921, 0.0, -1.96], [-7.841, 0.0, -1.96], [-11.762, -5.545, -1.96], [-7.841, -5.545, -1.96], [-1.96, 1.386, -1.96], [-5.881, -4.158, -1.96], [-9.802, -4.158, -1.96], [-1.96, -4.158, -1.96], [-5.881, 1.386, -1.96], [-1.96, -2.772, 0.0], [-5.881, -8.317, 0.0], [-5.881, 2.772, 0.0], [-9.802, -2.772, 0.0], [-5.881, -2.772, 0.0], [-3.921, -6.931, 0.0], [-3.921, -1.386, 0.0], [-7.841, -1.386, 0.0], [-7.841, 4.158, 0.0], [-7.841, -6.931, 0.0], [-11.762, -5.545, 1.96], [-3.921, -5.545, 1.96], [-7.841, -5.545, 1.96], [-7.841, 0.0, 1.96], [-3.921, 0.0, 1.96], [-1.96, -4.158, 1.96], [-1.96, 1.386, 1.96], [-5.881, 1.386, 1.96], [-9.802, -4.158, 1.96], [-5.881, -4.158, 1.96], [-9.802, -2.772, 3.921], [-1.96, -2.772, 3.921], [-5.881, -2.772, 3.921], [-5.881, 2.772, 3.921], [-5.881, -8.317, 3.921], [-7.841, 4.158, 3.921], [-3.921, -6.931, 3.921], [-7.841, -6.931, 3.921], [-7.841, -1.386, 3.921], [-3.921, -1.386, 3.921], [-7.809, 0.001, 5.865], [-0.024, -0.025, 5.938], [-3.921, 0.0, 5.882], [-7.888, -5.51, 5.863], [-3.909, -5.508, 5.847], [-9.85, -4.159, 5.867], [-1.917, -4.166, 5.887], [-5.884, -4.175, 5.867], [-5.882, 1.422, 5.933], [-1.977, 1.391, 5.884], [-7.805, -1.477, 7.744], [-3.826, -1.483, 7.77], [-5.976, -8.178, 7.745], [-3.96, -6.913, 7.764], [-9.843, -2.714, 7.772], [-7.943, -6.855, 7.839], [-5.826, -2.789, 7.814], [-1.883, -2.843, 7.896], [-7.879, 4.216, 8.012], [-5.909, 2.777, 7.969], [-3.745, -0.118, 9.685], [-7.739, -0.221, 9.726], [-3.921, -5.565, 9.715], [-7.96, -5.348, 9.716], [-6.092, -9.388, 9.744], [-5.762, 1.122, 9.76], [-9.923, -3.944, 9.788], [-5.871, -4.15, 9.779], [-1.842, -4.359, 9.791], [-4.125, -10.758, 9.84], [-3.305, -1.426, 11.797], [-6.813, 3.229, 11.805], [-7.573, -1.206, 11.953], [-3.989, -6.348, 11.987], [-8.271, -5.894, 12.02], [-6.438, -8.395, 12.054], [-10.011, -3.201, 12.114], [-5.749, -3.627, 12.14], [-0.689, 0.166, 12.152], [-5.096, 0.939, 12.157], [-1.518, -4.092, 12.175], [-5.409, -1.422, 13.543], [-4.328, -8.53, 13.554], [-4.67, 3.084, 13.582], [-1.184, -1.931, 13.584], [-9.683, -0.926, 13.581], [-7.896, -3.453, 13.58], [-6.104, -5.971, 13.589], [-2.907, 0.596, 13.594], [-3.64, -3.973, 13.624], [-7.223, 1.106, 13.621], [-10.374, -5.457, 13.634], [-6.853, 3.351, 14.338], [-6.47, -8.249, 14.355], [-3.285, -1.696, 14.375], [-3.973, -6.218, 14.381], [-10.036, -3.208, 14.372], [-0.762, 0.332, 14.386], [-5.767, -3.699, 14.376], [-7.541, -1.172, 14.376], [-5.055, 0.842, 14.382], [-8.233, -5.712, 14.4], [-1.506, -4.205, 14.404], [-3.087, -7.484, 15.321], [-4.873, -4.965, 15.336], [-7.724, 4.607, 15.326], [-6.659, -2.437, 15.33], [-5.953, 2.106, 15.333], [-7.355, -6.978, 15.334], [-4.162, -0.428, 15.326], [-5.582, -9.498, 15.339], [-2.397, -2.946, 15.354], [-8.443, 0.074, 15.346], [-9.139, -4.454, 15.351], [-5.223, -7.23, 16.035], [-9.505, -6.74, 16.043], [-3.808, 1.854, 16.046], [-4.529, -2.686, 16.05], [-2.022, -0.679, 16.048], [-8.09, 2.361, 16.052], [-8.793, -2.19, 16.041], [-6.293, -0.187, 16.044], [-2.737, -5.23, 16.061], [-7.004, -4.701, 16.052], [-11.289, -4.184, 16.056], [-4.87, -4.956, 17.84], [-7.364, -6.974, 17.832], [-5.59, -9.501, 17.832], [-4.159, -0.419, 17.832], [-6.664, -2.444, 17.836], [-9.15, -4.456, 17.839], [-5.945, 2.096, 17.834], [-8.436, 0.081, 17.84], [-3.089, -7.48, 17.83], [-7.724, 4.617, 17.834], [-2.383, -2.947, 17.84], [-4.52, -2.689, 18.549], [-7.013, -4.708, 18.551], [-5.229, -7.228, 18.544], [-3.806, 1.848, 18.546], [-6.299, -0.173, 18.546], [-8.795, -2.188, 18.549], [-9.506, -6.725, 18.545], [-8.083, 2.351, 18.547], [-2.734, -5.211, 18.554], [-11.291, -4.202, 18.549], [-2.022, -0.678, 18.545], [-5.766, -3.698, 19.564], [-8.258, -5.716, 19.562], [-6.476, -8.235, 19.561], [-5.053, 0.839, 19.562], [-7.548, -1.178, 19.565], [-10.042, -3.195, 19.563], [-6.834, 3.358, 19.561], [-9.33, 1.342, 19.566], [-3.983, -6.22, 19.562], [-0.776, 0.334, 19.563], [-3.272, -1.682, 19.564], [-3.627, -3.95, 20.273], [-6.121, -5.968, 20.27], [-4.34, -8.486, 20.268], [-2.914, 0.585, 20.267], [-5.409, -1.429, 20.269], [-7.904, -3.445, 20.272], [-4.696, 3.107, 20.268], [-7.189, 1.092, 20.269], [-9.688, -0.929, 20.27], [-10.399, -5.466, 20.268], [-1.132, -1.934, 20.269], [-3.269, -1.68, 22.055], [-5.767, -3.696, 22.06], [-3.982, -6.218, 22.058], [-6.48, -8.235, 22.056], [-5.052, 0.84, 22.058], [-7.546, -1.177, 22.058], [-8.259, -5.714, 22.058], [-6.836, 3.359, 22.056], [-9.33, 1.344, 22.059], [-10.045, -3.195, 22.058], [-0.775, 0.334, 22.057], [-5.409, -1.429, 22.757], [-7.904, -3.445, 22.757], [-6.122, -5.965, 22.757], [-4.696, 3.108, 22.756], [-7.191, 1.091, 22.757], [-9.686, -0.925, 22.758], [-10.4, -5.462, 22.757], [-1.132, -1.934, 22.757], [-3.627, -3.95, 22.757], [-4.34, -8.486, 22.757], [-2.914, 0.587, 22.757], [-4.518, -2.688, 23.78], [-7.013, -4.705, 23.779], [-5.231, -7.226, 23.779], [-3.805, 1.847, 23.779], [-6.301, -0.168, 23.779], [-8.796, -2.185, 23.78], [-9.508, -6.721, 23.779], [-8.083, 2.351, 23.78], [-2.737, -5.209, 23.78], [-11.29, -4.201, 23.78], [-2.023, -0.673, 23.78], [-4.161, -0.422, 24.478], [-6.659, -2.438, 24.481], [-4.874, -4.958, 24.479], [-7.368, -6.973, 24.48], [-5.945, 2.1, 24.478], [-8.438, 0.084, 24.479], [-9.152, -4.452, 24.478], [-7.725, 4.62, 24.479], [-2.382, -2.941, 24.479], [-3.094, -7.478, 24.48], [-5.588, -9.491, 24.476], [-4.519, -2.688, 26.266], [-7.013, -4.704, 26.269], [-5.232, -7.224, 26.266], [-3.807, 1.848, 26.263], [-6.3, -0.17, 26.266], [-8.795, -2.184, 26.268], [-9.508, -6.72, 26.267], [-8.083, 2.354, 26.264], [-2.737, -5.212, 26.269], [-11.289, -4.198, 26.267], [-2.025, -0.674, 26.266], [-4.162, -0.421, 26.973], [-6.656, -2.436, 26.975], [-4.875, -4.956, 26.972], [-7.371, -6.972, 26.971], [-5.945, 2.101, 26.973], [-8.438, 0.083, 26.974], [-9.152, -4.452, 26.974], [-7.727, 4.621, 26.971], [-2.379, -2.94, 26.972], [-3.092, -7.477, 26.974], [-5.588, -9.492, 26.97], [-5.408, -1.429, 27.991], [-7.906, -3.441, 27.99], [-6.122, -5.967, 27.99], [-4.699, 3.11, 27.987], [-7.192, 1.092, 27.984], [-9.685, -0.926, 27.991], [-10.398, -5.463, 27.989], [-1.134, -1.932, 27.986], [-3.629, -3.947, 27.987], [-4.342, -8.483, 27.988], [-2.913, 0.588, 27.983], [-3.269, -1.681, 28.704], [-5.769, -3.7, 28.703], [-3.984, -6.217, 28.702], [-6.483, -8.235, 28.695], [-5.05, 0.842, 28.695], [-7.543, -1.173, 28.702], [-8.259, -5.708, 28.703], [-6.843, 3.355, 28.7], [-9.329, 1.345, 28.696], [-10.046, -3.194, 28.701], [-0.774, 0.337, 28.696]]}}, {"contact_face": "(001)", "contact_strains_percent": [2.7, -3.1], "area_angstrom2": 87.0, "formula": "B90Ge53Mo90Si54", "electron_barrier_eV": 0.6, "hole_barrier_eV": 0.43, "interface_energy_J_per_m2": 1.51, "k_mesh": [4, 2, 1], "largest_force_eV_per_angstrom": 0.103, "relaxation_settled": true, "thickest_mixed_layer_angstrom": 0.0, "contact_atoms": 180, "contact_atoms_over_3.6_angstrom_from_the_semiconductors": 137, "structure_from_the_learned_potential": {"lattice_angstrom": [[3.921, 5.545, 0.0], [-11.762, 5.545, 0.0], [-3.455, 4.361, 47.118]], "species": ["Mo", "Mo", "Mo", "Mo", "Mo", "Mo", "Mo", "Mo", "Mo", "B", "B", "B", "B", "B", "B", "B", "B", "B", "B", "B", "B", "B", "B", "B", "B", "B", "B", "Mo", "Mo", "Mo", "Mo", "Mo", "Mo", "Mo", "Mo", "Mo", "Si", "Si", "Si", "Si", "Ge", "Ge", "Ge", "Si", "Ge", "Ge", "Si", "Ge", "Ge", "Ge", "Si", "Si", "Ge", "Si", "Si", "Si", "Ge", "Si", "Ge", "Ge", "Si", "Ge", "Si", "Si", "Si", "Si", "Ge", "Ge", "Ge", "Ge", "Si", "Si", "Si", "Si", "Ge", "Ge", "Ge", "Ge", "Si", "Si", "Si", "Si", "Ge", "Ge", "Ge", "Ge", "Si", "Si", "Si", "Si", "Ge", "Ge", "Ge", "Ge", "Si", "Si", "Si", "Si", "Ge", "Ge", "Ge", "Ge", "Si", "Si", "Si", "Si", "Ge", "Ge", "Ge", "Ge", "Si", "Si", "Si", "Si", "Ge", "Ge", "Ge", "Ge", "Ge", "Si", "Ge", "Si", "Ge", "Ge", "Si", "Si", "Ge", "Si", "Si", "Ge", "Si", "Si", "Ge", "Ge", "Ge", "Si", "Si", "Ge", "Ge", "Ge", "Si", "Si", "Si", "Mo", "Mo", "Mo", "Mo", "Mo", "Mo", "Mo", "Mo", "Mo", "B", "B", "B", "B", "B", "B", "B", "B", "B", "B", "B", "B", "B", "B", "B", "B", "B", "B", "Mo", "Mo", "Mo", "Mo", "Mo", "Mo", "Mo", "Mo", "Mo", "Mo", "Mo", "Mo", "Mo", "Mo", "Mo", "Mo", "Mo", "Mo", "B", "B", "B", "B", "B", "B", "B", "B", "B", "B", "B", "B", "B", "B", "B", "B", "B", "B", "Mo", "Mo", "Mo", "Mo", "Mo", "Mo", "Mo", "Mo", "Mo", "Mo", "Mo", "Mo", "Mo", "Mo", "Mo", "Mo", "Mo", "Mo", "B", "B", "B", "B", "B", "B", "B", "B", "B", "B", "B", "B", "B", "B", "B", "B", "B", "B", "Mo", "Mo", "Mo", "Mo", "Mo", "Mo", "Mo", "Mo", "Mo", "Mo", "Mo", "Mo", "Mo", "Mo", "Mo", "Mo", "Mo", "Mo", "B", "B", "B", "B", "B", "B", "B", "B", "B", "B", "B", "B", "B", "B", "B", "B", "B", "B", "Mo", "Mo", "Mo", "Mo", "Mo", "Mo", "Mo", "Mo", "Mo"], "cartesian_positions_angstrom": [[-8.069, 6.869, -16.264], [-5.017, 6.256, -16.262], [-1.971, 5.646, -16.248], [0.645, 1.945, -16.245], [-4.576, 9.321, -16.247], [1.089, 5.03, -16.228], [-2.399, 2.578, -16.224], [-5.459, 3.182, -16.227], [-7.641, 9.945, -16.214], [-9.815, 5.61, -15.547], [-0.219, 6.887, -15.528], [-6.766, 5.004, -15.518], [-3.278, 7.496, -15.514], [-1.097, 0.713, -15.503], [-6.329, 8.107, -15.504], [-0.656, 3.817, -15.495], [-3.711, 4.413, -15.497], [-9.368, 8.72, -15.485], [-8.303, 5.314, -14.585], [-1.748, 7.186, -14.555], [-5.242, 4.715, -14.558], [0.873, 3.492, -14.546], [-11.348, 5.94, -14.546], [-4.804, 7.799, -14.553], [1.321, 6.57, -14.54], [-2.182, 4.126, -14.519], [-7.836, 8.396, -14.511], [-6.521, 6.521, -13.835], [-9.582, 7.138, -13.807], [-3.506, 5.972, -13.79], [-0.442, 5.396, -13.766], [-0.866, 2.282, -13.77], [-3.926, 2.869, -13.731], [-6.098, 9.641, -13.698], [-6.987, 3.455, -13.699], [2.6, 4.708, -13.693], [-11.361, 6.101, -12.388], [1.344, 6.684, -12.307], [-1.786, 7.193, -12.294], [-4.949, 7.769, -12.292], [-8.221, 5.398, -12.186], [-5.209, 4.713, -12.092], [-2.421, 4.135, -12.005], [-9.549, 8.338, -11.65], [0.167, 4.09, -11.622], [-7.376, 9.358, -11.418], [-3.99, 5.404, -9.948], [-5.725, 7.114, -9.908], [-1.972, 6.777, -9.886], [-2.044, 1.198, -9.86], [-11.646, 5.636, -9.807], [-7.769, 5.765, -9.822], [-9.739, 7.084, -9.606], [-0.05, 5.381, -9.607], [-1.985, 8.265, -7.965], [-2.014, 2.689, -7.921], [-7.78, 4.221, -7.931], [-5.823, 8.395, -7.882], [-3.954, 4.105, -7.925], [-7.781, 9.787, -7.803], [2.01, 2.872, -7.689], [-0.058, 4.053, -7.69], [-7.788, 5.546, -5.905], [-3.932, 5.506, -5.932], [0.014, 0.042, -5.849], [-0.05, 5.552, -5.845], [-5.844, 6.962, -5.919], [-2.0, 6.942, -5.923], [-9.753, 6.921, -5.838], [-1.993, 1.371, -5.898], [-5.881, 8.317, -3.921], [-5.881, 2.772, -3.921], [1.96, 2.772, -3.921], [-1.96, 2.772, -3.921], [-7.841, 4.158, -3.921], [-3.921, 4.158, -3.921], [-7.841, 9.703, -3.921], [0.0, 4.158, -3.921], [-7.841, 5.545, -1.96], [-3.921, 5.545, -1.96], [0.0, 0.0, -1.96], [0.0, 5.545, -1.96], [-5.881, 6.931, -1.96], [-1.96, 6.931, -1.96], [-9.802, 6.931, -1.96], [-1.96, 1.386, -1.96], [-5.881, 8.317, 0.0], [-5.881, 2.772, 0.0], [1.96, 2.772, 0.0], [-1.96, 2.772, 0.0], [-7.841, 4.158, 0.0], [-3.921, 4.158, 0.0], [-7.841, 9.703, 0.0], [0.0, 4.158, 0.0], [-7.841, 5.545, 1.96], [-3.921, 5.545, 1.96], [0.0, 0.0, 1.96], [0.0, 5.545, 1.96], [-5.881, 6.931, 1.96], [-1.96, 6.931, 1.96], [-9.802, 6.931, 1.96], [-1.96, 1.386, 1.96], [-5.881, 8.317, 3.921], [-5.881, 2.772, 3.921], [1.96, 2.772, 3.921], [-1.96, 2.772, 3.921], [-7.841, 4.158, 3.921], [-3.921, 4.158, 3.921], [-7.841, 9.703, 3.921], [0.0, 4.158, 3.921], [-7.81, 5.531, 5.906], [-3.896, 5.524, 5.927], [-0.03, 0.03, 5.839], [-0.027, 5.547, 5.872], [-5.849, 6.916, 5.85], [-1.961, 6.963, 5.938], [-9.791, 6.898, 5.846], [-1.998, 1.406, 5.922], [-7.86, 9.684, 7.73], [-5.859, 8.384, 7.728], [-0.032, 4.09, 7.772], [-9.814, 8.301, 7.764], [-7.796, 4.16, 7.907], [-3.905, 4.19, 7.963], [-1.922, 8.308, 7.98], [-1.996, 2.733, 7.962], [-5.884, 7.018, 9.624], [-7.858, 11.052, 9.657], [-0.04, 5.45, 9.702], [-9.849, 6.912, 9.689], [-7.825, 5.654, 9.819], [-3.945, 5.65, 9.919], [-1.995, 1.267, 9.903], [-1.875, 6.954, 10.004], [-7.858, 9.775, 11.663], [-9.857, 8.194, 11.7], [-6.089, 8.161, 11.712], [0.221, 4.315, 11.761], [-4.342, 4.984, 12.258], [-7.706, 5.625, 12.286], [-1.917, 1.495, 12.391], [-1.157, 7.462, 12.398], [-3.901, 8.076, 12.434], [-0.175, 2.67, 13.808], [-5.462, 9.932, 13.84], [-6.274, 3.84, 13.846], [-5.874, 6.863, 13.855], [-3.287, 3.226, 13.869], [0.234, 5.751, 13.864], [-8.902, 7.512, 13.879], [3.253, 5.143, 13.907], [-2.828, 6.321, 13.953], [-10.666, 6.314, 14.6], [-1.509, 4.459, 14.605], [-4.129, 8.15, 14.622], [1.562, 3.876, 14.634], [-1.934, 1.415, 14.645], [-7.636, 5.669, 14.651], [-7.203, 8.746, 14.643], [-1.06, 7.542, 14.677], [-4.56, 5.076, 14.687], [0.026, 4.169, 15.576], [-9.15, 5.99, 15.584], [-5.665, 8.441, 15.588], [-8.7, 9.088, 15.587], [-0.411, 1.103, 15.606], [-3.022, 4.759, 15.627], [-2.594, 7.857, 15.635], [-6.092, 5.366, 15.634], [-3.454, 1.71, 15.637], [-7.844, 4.141, 16.319], [1.326, 2.32, 16.328], [-1.704, 2.934, 16.335], [-6.956, 10.31, 16.332], [-4.768, 3.539, 16.355], [-4.348, 6.626, 16.355], [-1.27, 5.998, 16.36], [1.745, 5.412, 16.358], [-7.378, 7.21, 16.358], [-0.413, 1.075, 18.137], [-8.694, 9.083, 18.133], [-9.132, 6.0, 18.135], [-3.46, 1.694, 18.148], [0.024, 4.156, 18.141], [-2.596, 7.849, 18.145], [-3.025, 4.77, 18.147], [-5.648, 8.465, 18.139], [-6.083, 5.381, 18.145], [-1.719, 2.922, 18.854], [1.764, 5.388, 18.856], [1.328, 2.305, 18.85], [-4.774, 3.537, 18.859], [-1.286, 6.003, 18.858], [-7.826, 4.151, 18.851], [-4.34, 6.615, 18.857], [-6.954, 10.313, 18.85], [-7.39, 7.231, 18.852], [-1.936, 1.381, 19.879], [1.547, 3.844, 19.875], [-10.653, 6.308, 19.874], [-1.07, 7.542, 19.882], [-1.502, 4.461, 19.881], [-4.122, 8.156, 19.878], [-4.556, 5.075, 19.88], [-7.171, 8.772, 19.874], [-7.608, 5.691, 19.876], [-0.195, 2.613, 20.588], [3.288, 5.077, 20.586], [-8.911, 7.54, 20.585], [-3.246, 3.23, 20.592], [0.24, 5.693, 20.59], [-6.299, 3.844, 20.591], [-2.812, 6.309, 20.59], [-9.349, 4.46, 20.586], [-5.864, 6.924, 20.588], [-1.504, 4.461, 22.386], [-1.939, 1.381, 22.386], [1.546, 3.845, 22.385], [-4.555, 5.077, 22.386], [-1.069, 7.541, 22.387], [-7.604, 5.693, 22.385], [-4.12, 8.157, 22.386], [-10.652, 6.309, 22.385], [-7.168, 8.773, 22.385], [-3.247, 3.228, 23.1], [0.238, 5.692, 23.099], [-0.197, 2.612, 23.098], [-6.297, 3.843, 23.1], [-2.812, 6.308, 23.1], [-9.346, 4.459, 23.098], [-5.862, 6.924, 23.099], [3.288, 5.076, 23.098], [-8.91, 7.54, 23.098], [-1.722, 2.92, 24.122], [1.764, 5.384, 24.122], [1.328, 2.304, 24.121], [-4.771, 3.536, 24.123], [-1.286, 6.0, 24.123], [-7.82, 4.152, 24.122], [-4.336, 6.616, 24.123], [-6.948, 10.313, 24.121], [-7.384, 7.232, 24.122], [-3.029, 4.77, 24.835], [-3.464, 1.689, 24.834], [0.021, 4.153, 24.834], [-6.078, 5.386, 24.834], [-2.593, 7.85, 24.835], [-9.126, 6.002, 24.833], [-5.641, 8.466, 24.834], [-0.414, 1.073, 24.833], [-8.69, 9.082, 24.833], [-1.723, 2.918, 26.629], [1.764, 5.383, 26.629], [1.33, 2.302, 26.628], [-4.771, 3.535, 26.633], [-1.287, 6.0, 26.632], [-7.817, 4.152, 26.632], [-4.334, 6.616, 26.634], [-6.945, 10.311, 26.629], [-7.38, 7.231, 26.631], [-3.031, 4.766, 27.345], [-3.467, 1.687, 27.343], [0.02, 4.148, 27.34], [-6.076, 5.383, 27.347], [-2.593, 7.848, 27.347], [-9.124, 5.998, 27.342], [-5.639, 8.463, 27.345], [-0.415, 1.07, 27.339], [-8.689, 9.077, 27.339], [-3.249, 3.225, 28.37], [0.236, 5.687, 28.362], [-0.197, 2.608, 28.365], [-6.295, 3.844, 28.371], [-2.811, 6.306, 28.369], [-9.341, 4.458, 28.366], [-5.857, 6.923, 28.371], [3.29, 5.074, 28.359], [-8.906, 7.537, 28.367], [-1.506, 4.454, 29.074], [-1.942, 1.378, 29.074], [1.55, 3.84, 29.07], [-4.552, 5.076, 29.082], [-1.07, 7.539, 29.082], [-7.599, 5.694, 29.08], [-4.114, 8.158, 29.082], [-10.65, 6.306, 29.072], [-7.164, 8.771, 29.077]]}, "structure_relaxed_in_r2scan": {"lattice_angstrom": [[3.921, 5.545, 0.0], [-11.762, 5.545, 0.0], [-3.357, 4.427, 47.113]], "species": ["Mo", "Mo", "Mo", "Mo", "Mo", "Mo", "Mo", "Mo", "Mo", "B", "B", "B", "B", "B", "B", "B", "B", "B", "B", "B", "B", "B", "B", "B", "B", "B", "B", "Mo", "Mo", "Mo", "Mo", "Mo", "Mo", "Mo", "Mo", "Mo", "Si", "Si", "Si", "Si", "Ge", "Ge", "Ge", "Si", "Ge", "Ge", "Si", "Ge", "Ge", "Ge", "Si", "Si", "Ge", "Si", "Si", "Si", "Ge", "Si", "Ge", "Ge", "Si", "Ge", "Si", "Si", "Si", "Si", "Ge", "Ge", "Ge", "Ge", "Si", "Si", "Si", "Si", "Ge", "Ge", "Ge", "Ge", "Si", "Si", "Si", "Si", "Ge", "Ge", "Ge", "Ge", "Si", "Si", "Si", "Si", "Ge", "Ge", "Ge", "Ge", "Si", "Si", "Si", "Si", "Ge", "Ge", "Ge", "Ge", "Si", "Si", "Si", "Si", "Ge", "Ge", "Ge", "Ge", "Si", "Si", "Si", "Si", "Ge", "Ge", "Ge", "Ge", "Ge", "Si", "Ge", "Si", "Ge", "Ge", "Si", "Si", "Ge", "Si", "Si", "Ge", "Si", "Si", "Ge", "Ge", "Ge", "Si", "Si", "Ge", "Ge", "Ge", "Si", "Si", "Si", "Mo", "Mo", "Mo", "Mo", "Mo", "Mo", "Mo", "Mo", "Mo", "B", "B", "B", "B", "B", "B", "B", "B", "B", "B", "B", "B", "B", "B", "B", "B", "B", "B", "Mo", "Mo", "Mo", "Mo", "Mo", "Mo", "Mo", "Mo", "Mo", "Mo", "Mo", "Mo", "Mo", "Mo", "Mo", "Mo", "Mo", "Mo", "B", "B", "B", "B", "B", "B", "B", "B", "B", "B", "B", "B", "B", "B", "B", "B", "B", "B", "Mo", "Mo", "Mo", "Mo", "Mo", "Mo", "Mo", "Mo", "Mo", "Mo", "Mo", "Mo", "Mo", "Mo", "Mo", "Mo", "Mo", "Mo", "B", "B", "B", "B", "B", "B", "B", "B", "B", "B", "B", "B", "B", "B", "B", "B", "B", "B", "Mo", "Mo", "Mo", "Mo", "Mo", "Mo", "Mo", "Mo", "Mo", "Mo", "Mo", "Mo", "Mo", "Mo", "Mo", "Mo", "Mo", "Mo", "B", "B", "B", "B", "B", "B", "B", "B", "B", "B", "B", "B", "B", "B", "B", "B", "B", "B", "Mo", "Mo", "Mo", "Mo", "Mo", "Mo", "Mo", "Mo", "Mo"], "cartesian_positions_angstrom": [[-8.148, 6.838, -16.295], [-5.077, 6.205, -16.28], [-2.047, 5.619, -16.266], [0.572, 1.91, -16.269], [-4.648, 9.282, -16.298], [1.024, 4.997, -16.279], [-2.467, 2.537, -16.252], [-5.522, 3.14, -16.244], [-7.702, 9.911, -16.249], [-9.884, 5.581, -15.569], [-0.286, 6.853, -15.547], [-6.84, 4.964, -15.547], [-3.346, 7.446, -15.529], [-1.17, 0.673, -15.535], [-6.399, 8.06, -15.534], [-0.718, 3.789, -15.536], [-3.776, 4.374, -15.492], [-9.438, 8.685, -15.514], [-8.393, 5.279, -14.614], [-1.799, 7.14, -14.546], [-5.324, 4.675, -14.538], [0.812, 3.465, -14.557], [-11.418, 5.912, -14.568], [-4.881, 7.729, -14.57], [1.256, 6.536, -14.567], [-2.238, 4.097, -14.528], [-7.907, 8.36, -14.531], [-6.61, 6.49, -13.865], [-9.65, 7.124, -13.829], [-3.539, 5.903, -13.776], [-0.46, 5.336, -13.822], [-0.928, 2.26, -13.806], [-3.984, 2.844, -13.718], [-6.18, 9.586, -13.741], [-7.12, 3.41, -13.754], [2.537, 4.664, -13.758], [-11.452, 6.123, -12.395], [1.271, 6.656, -12.307], [-1.851, 7.169, -12.279], [-5.05, 7.737, -12.266], [-8.314, 5.337, -12.196], [-5.512, 4.673, -12.078], [-2.994, 4.202, -11.676], [-9.809, 8.384, -11.666], [-0.228, 4.003, -11.615], [-7.551, 9.402, -11.476], [-3.89, 5.494, -9.75], [-5.721, 7.065, -9.918], [-1.931, 6.876, -9.83], [-2.096, 1.13, -9.869], [-11.685, 5.627, -9.787], [-7.802, 5.75, -9.855], [-9.768, 7.102, -9.637], [-0.119, 5.337, -9.614], [-1.961, 8.334, -7.914], [-2.034, 2.641, -7.908], [-7.794, 4.24, -7.932], [-5.821, 8.384, -7.898], [-3.91, 4.122, -7.812], [-7.793, 9.759, -7.811], [1.984, 2.86, -7.699], [-0.088, 4.021, -7.692], [-7.806, 5.554, -5.904], [-3.922, 5.546, -5.882], [0.016, 0.024, -5.855], [-0.061, 5.529, -5.852], [-5.858, 6.97, -5.922], [-1.984, 6.96, -5.914], [-9.768, 6.927, -5.84], [-1.998, 1.338, -5.891], [-5.881, 8.317, -3.921], [-5.881, 2.772, -3.921], [1.96, 2.772, -3.921], [-1.96, 2.772, -3.921], [-7.841, 4.158, -3.921], [-3.921, 4.158, -3.921], [-7.841, 9.703, -3.921], [0.0, 4.158, -3.921], [-7.841, 5.545, -1.96], [-3.921, 5.545, -1.96], [0.0, 0.0, -1.96], [0.0, 5.545, -1.96], [-5.881, 6.931, -1.96], [-1.96, 6.931, -1.96], [-9.802, 6.931, -1.96], [-1.96, 1.386, -1.96], [-5.881, 8.317, 0.0], [-5.881, 2.772, 0.0], [1.96, 2.772, 0.0], [-1.96, 2.772, 0.0], [-7.841, 4.158, 0.0], [-3.921, 4.158, 0.0], [-7.841, 9.703, 0.0], [0.0, 4.158, 0.0], [-7.841, 5.545, 1.96], [-3.921, 5.545, 1.96], [0.0, 0.0, 1.96], [0.0, 5.545, 1.96], [-5.881, 6.931, 1.96], [-1.96, 6.931, 1.96], [-9.802, 6.931, 1.96], [-1.96, 1.386, 1.96], [-5.881, 8.317, 3.921], [-5.881, 2.772, 3.921], [1.96, 2.772, 3.921], [-1.96, 2.772, 3.921], [-7.841, 4.158, 3.921], [-3.921, 4.158, 3.921], [-7.841, 9.703, 3.921], [0.0, 4.158, 3.921], [-7.82, 5.539, 5.904], [-3.904, 5.527, 5.919], [-0.036, 0.02, 5.837], [-0.035, 5.537, 5.866], [-5.855, 6.92, 5.85], [-1.965, 6.959, 5.928], [-9.803, 6.895, 5.839], [-2.004, 1.394, 5.912], [-7.879, 9.669, 7.716], [-5.868, 8.4, 7.711], [-0.037, 4.076, 7.753], [-9.828, 8.283, 7.758], [-7.807, 4.172, 7.902], [-3.909, 4.179, 7.938], [-1.94, 8.323, 7.947], [-1.997, 2.726, 7.936], [-5.894, 7.032, 9.602], [-7.882, 11.02, 9.641], [-0.083, 5.439, 9.669], [-9.883, 6.905, 9.693], [-7.837, 5.672, 9.804], [-3.96, 5.657, 9.869], [-2.016, 1.247, 9.881], [-1.893, 6.984, 9.972], [-7.843, 9.78, 11.667], [-9.87, 8.221, 11.656], [-6.013, 8.198, 11.675], [0.209, 4.329, 11.718], [-4.277, 4.914, 12.165], [-7.669, 5.642, 12.261], [-1.848, 1.473, 12.351], [-1.131, 7.541, 12.334], [-3.811, 8.146, 12.341], [-0.167, 2.692, 13.822], [-5.437, 9.978, 13.85], [-6.226, 3.868, 13.835], [-5.847, 6.921, 13.85], [-3.247, 3.243, 13.866], [0.269, 5.762, 13.846], [-8.871, 7.557, 13.856], [3.32, 5.171, 13.923], [-2.804, 6.337, 13.899], [-10.621, 6.359, 14.57], [-1.475, 4.482, 14.573], [-4.09, 8.179, 14.583], [1.59, 3.911, 14.58], [-1.902, 1.436, 14.624], [-7.604, 5.708, 14.635], [-7.165, 8.784, 14.612], [-1.021, 7.553, 14.637], [-4.524, 5.113, 14.644], [0.057, 4.196, 15.541], [-9.113, 6.028, 15.555], [-5.625, 8.476, 15.562], [-8.667, 9.118, 15.566], [-0.376, 1.127, 15.6], [-2.99, 4.79, 15.595], [-2.562, 7.875, 15.599], [-6.057, 5.401, 15.613], [-3.424, 1.724, 15.625], [-7.794, 4.166, 16.313], [1.356, 2.358, 16.304], [-1.68, 2.957, 16.326], [-6.917, 10.347, 16.318], [-4.738, 3.562, 16.344], [-4.319, 6.654, 16.336], [-1.245, 6.021, 16.329], [1.781, 5.434, 16.342], [-7.344, 7.245, 16.342], [-0.381, 1.101, 18.103], [-8.657, 9.114, 18.102], [-9.099, 6.034, 18.098], [-3.431, 1.725, 18.116], [0.054, 4.184, 18.109], [-2.561, 7.873, 18.107], [-3.0, 4.794, 18.112], [-5.611, 8.484, 18.107], [-6.052, 5.413, 18.106], [-1.689, 2.952, 18.828], [1.795, 5.417, 18.832], [1.361, 2.333, 18.82], [-4.743, 3.566, 18.834], [-1.254, 6.032, 18.826], [-7.793, 4.177, 18.823], [-4.308, 6.644, 18.832], [-6.915, 10.342, 18.823], [-7.356, 7.258, 18.831], [-1.906, 1.412, 19.853], [1.578, 3.873, 19.851], [-10.62, 6.338, 19.845], [-1.037, 7.569, 19.855], [-1.476, 4.494, 19.854], [-4.089, 8.185, 19.852], [-4.525, 5.105, 19.856], [-7.137, 8.801, 19.846], [-7.576, 5.719, 19.852], [-0.165, 2.642, 20.554], [3.319, 5.106, 20.554], [-8.879, 7.567, 20.554], [-3.215, 3.258, 20.561], [0.269, 5.722, 20.559], [-6.267, 3.873, 20.557], [-2.78, 6.338, 20.557], [-9.316, 4.488, 20.554], [-5.832, 6.953, 20.558], [-1.474, 4.488, 22.365], [-1.908, 1.407, 22.366], [1.578, 3.874, 22.365], [-4.526, 5.104, 22.367], [-1.04, 7.569, 22.366], [-7.572, 5.719, 22.365], [-4.091, 8.186, 22.366], [-10.622, 6.339, 22.365], [-7.139, 8.802, 22.366], [-3.217, 3.255, 23.07], [0.269, 5.72, 23.068], [-0.166, 2.641, 23.07], [-6.268, 3.872, 23.071], [-2.782, 6.336, 23.069], [-9.317, 4.489, 23.069], [-5.832, 6.953, 23.07], [3.319, 5.105, 23.068], [-8.88, 7.569, 23.069], [-1.692, 2.948, 24.093], [1.794, 5.412, 24.093], [1.358, 2.333, 24.094], [-4.742, 3.564, 24.095], [-1.258, 6.029, 24.093], [-7.792, 4.181, 24.095], [-4.307, 6.644, 24.094], [-6.919, 10.342, 24.093], [-7.356, 7.261, 24.093], [-3.0, 4.796, 24.8], [-3.436, 1.716, 24.801], [0.05, 4.181, 24.801], [-6.051, 5.412, 24.802], [-2.564, 7.876, 24.802], [-9.098, 6.029, 24.801], [-5.612, 8.492, 24.802], [-0.386, 1.1, 24.802], [-8.661, 9.108, 24.802], [-1.694, 2.948, 26.603], [1.795, 5.41, 26.602], [1.358, 2.331, 26.606], [-4.747, 3.568, 26.605], [-1.258, 6.027, 26.604], [-7.794, 4.183, 26.605], [-4.309, 6.647, 26.605], [-6.921, 10.339, 26.606], [-7.355, 7.263, 26.607], [-3.003, 4.795, 27.314], [-3.435, 1.716, 27.312], [0.048, 4.179, 27.312], [-6.051, 5.415, 27.319], [-2.567, 7.878, 27.316], [-9.095, 6.029, 27.318], [-5.613, 8.493, 27.322], [-0.384, 1.098, 27.313], [-8.661, 9.108, 27.316], [-3.219, 3.254, 28.339], [0.266, 5.716, 28.331], [-0.169, 2.637, 28.334], [-6.268, 3.874, 28.34], [-2.784, 6.338, 28.339], [-9.318, 4.489, 28.343], [-5.833, 6.955, 28.347], [3.319, 5.103, 28.336], [-8.879, 7.568, 28.344], [-1.481, 4.49, 29.05], [-1.911, 1.4, 29.052], [1.574, 3.87, 29.052], [-4.526, 5.108, 29.052], [-1.042, 7.566, 29.054], [-7.572, 5.721, 29.057], [-4.091, 8.188, 29.057], [-10.62, 6.338, 29.054], [-7.14, 8.802, 29.064]]}}], "run_times": ["structure search with the learned potential PET-MAD, 3 runs (286 to 352 atoms): 858 to 1,491 s each on 16 vCPUs (AMD EPYC, Intel Xeon).", "r²SCAN relaxation in our DFT code, 3 runs (286 to 352 atoms): 531 to 630 s each on 60 vCPUs (AMD EPYC, Intel Xeon).", "r²SCAN single point in our DFT code (286 atoms): 869 s on 60 vCPUs (AMD EPYC).", "r²SCAN single point in our DFT code, 2 runs (287 to 352 atoms): 157 to 316 s each on 60 vCPUs (AMD EPYC)."]}